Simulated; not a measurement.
{"conductor": "Ru (hcp)", "grain_boundary": "asymmetric 45° boundary (11 -2 -9 -8)/(-3 10 -7 -12)", "series": ["Asymmetric high-angle grain boundaries in Ru (hcp)"], "method_of_the_energies": "Plane-wave PAW DFT in our DFT code, at 0 K, without vibrations or spin–orbit coupling. The periodic cell has 286 atoms, and two boundaries about 15 Å apart, which an inversion makes alike. r²SCAN relaxed its atoms (to 0.015 eV/Å, on a coarser mesh, and without the program's test for saddles) and its third vector. The energies are single points on a mesh of 16 k-points in the whole zone, in a single layer along the normal, with a Gaussian smearing of 0.15 eV extrapolated to none, and with the search for lower electronic states on. Those in PBEsol and RPBE are on r²SCAN's structures, scaled evenly to each method's own bulk volume. The plane waves fade out smoothly around 450 eV in r²SCAN, 450 eV in PBEsol and 450 eV in RPBE. The boundary's energy is the excess over the perfect crystal, strained as each grain is, on the same k-points in the plane, so that much of their error cancels.", "method_of_the_resistance": "Landauer transmission at zero bias between two semi-infinite perfect crystals, from plane-wave PAW DFT in our DFT code, in r²SCAN, PBEsol and LAK (the meta-GGA of Lebeda, Aschebrock and Kümmel), all on one structure. The junction's potential comes from a slab of 427 atoms, with about 15 Å or more of each crystal, k-points that span 38 Å or more, a Gaussian smearing of 0.1 eV and no search for lower electronic states. Each crystal's potential comes from a bulk run of its own. The plane waves fade out smoothly around 450 eV in r²SCAN, 360 eV in PBEsol and 570 eV in LAK. The conductance per area, G, is averaged over the electrons' energies at 300 K, with the atoms at rest, and is summed over 42 inequivalent k-points in r²SCAN, on a fixed mesh of 10×8. With G₁ and G₂ the perfect crystals' ballistic conductances, the specific resistance is 1/G − (1/G₁ + 1/G₂)/2, a formula that takes the arriving electrons' directions to be randomised. 1 fΩ m² is 10⁻¹⁵ Ω m². The junction is one boundary of the periodic cell, cut midway to the next on each side, and not relaxed again. The program's second, refined self-consistent run was left out.", "structure_found_by": "Learned potentials only proposed the structures. 2 independent searches, and one more from their best, made 2,171 trials on the learned NEP89 and PET-MAD-XS, many with annealing, that varied the grains' slide and the boundary's number of atoms. The learned PET-MAD ranked the best. r²SCAN relaxed 5 candidates, and this is the lowest that ended soundly, as the relaxation's mesh ranked them. No larger repeat was tried, and the search kept the boundary to a layer about 10 Å thick.", "tests": "These tests began from our usual meshes, which have a single layer of k-points along the normal. We tested one randomly drawn high-angle boundary in each of nine conductors, in r²SCAN. Grains about 1.7 times as thick changed the energy by at most 3%. Outside MoSi2, they changed the resistance by 4% in Cu and by under 2% in the rest. In six, 18 Å of each crystal in place of 11, and a finer sum over k-points, each changed the resistance by under 1%. MoSi2's changed by 7% with a longer slab and by 2% with a finer sum. Searches twice as long, from other seeds, changed the energy by at most 1.9% for eight boundaries in elemental metals and eight in compounds, but two of their resistances by 5 and 9%. For one boundary each in CoAl, RhAl, IrAl, NiSi and NiSi2, 22 Å of each crystal in place of 15 changed the resistance by at most 0.4%, though a crystal's potential had strayed by up to 0.5 eV. On 15 ordered grain boundaries in 11 conductors, 25 Å of each crystal in the slab changed the resistance by at most 0.5%. As a second code, SIESTA with TBtrans repeated 21 of our smaller general boundaries and faults in PBEsol, on the same structures and by the same formula. Of those, 9 had guests, and all were drawn at random. Our DFT code's whole resistance differed from SIESTA's by a median 0.9%, and by at most 19%.", "lab_check": "This method missed its lab check. As a share of what measured polycrystals show for each boundary crossed, which is itself uncertain by up to twofold, the median resistance of three to five clean general boundaries was about 110% in Al, 30% in Cu and 30% in Ni. Against less certain measurements it was about 110% in Ag, 50% in Au and 90% in Mo. In Zn the search gave too few boundaries to compare. Earlier studies by this method missed too, as real boundaries in bulk metals resisted more than the calculated ones. These energies haven't been compared with measurements.", "geometry": {"chosen": "At random, from the boundaries with unlike planes on the two sides that fit a small periodic cell, are turned by over 15° and lie over 10° from a symmetric one. It stands for a general boundary, but isn't a draw from a real film's.", "lower grain": {"plane": "(11 -2 -9 -8)", "along_x": "[-1 -4 5 -6]"}, "upper grain": {"plane": "(-3 10 -7 -12)", "along_x": "[-1 -4 5 -6]"}, "disorientation_deg": 45, "that_smallest_equivalent_rotation's_axis_from_the_boundary's_normal_deg": 37, "largest_strain_of_either_grain_in_the_plane_percent": 0.11, "r²SCAN_lattice_constants_A": [2.704, 2.704, 4.262]}, "energy_J_m2": {"r²SCAN": 2.2, "PBEsol": 2.35, "RPBE": 2.01}, "resistance": {"r²SCAN": {"specific_resistance_fOhm_m2": 0.733, "conductance_per_fOhm_m2": 0.7448, "perfect_crystal's_ballistic_conductance_per_fOhm_m2": {"lower grain": 1.59, "upper grain": 1.7}, "percent_of_channels_reflected": {"lower grain": 53.0, "upper grain": 56.2}, "percent_that_must_reflect_for_want_of_a_channel_at_the_same_wavevector_of_this_cell": {"lower grain": 0.0, "upper grain": 7.0}, "change_in_the_resistance_on_every_other_k_point_percent": 1.0}, "PBEsol": {"specific_resistance_fOhm_m2": 0.734, "conductance_per_fOhm_m2": 0.7432, "perfect_crystal's_ballistic_conductance_per_fOhm_m2": {"lower grain": 1.58, "upper grain": 1.69}, "percent_of_channels_reflected": {"lower grain": 53.0, "upper grain": 56.1}, "percent_that_must_reflect_for_want_of_a_channel_at_the_same_wavevector_of_this_cell": {"lower grain": 1.0, "upper grain": 7.0}, "change_in_the_resistance_on_every_other_k_point_percent": 1.2}, "LAK": {"specific_resistance_fOhm_m2": 0.742, "conductance_per_fOhm_m2": 0.7412, "perfect_crystal's_ballistic_conductance_per_fOhm_m2": {"lower grain": 1.59, "upper grain": 1.71}, "percent_of_channels_reflected": {"lower grain": 53.4, "upper grain": 56.5}, "percent_that_must_reflect_for_want_of_a_channel_at_the_same_wavevector_of_this_cell": {"lower grain": 0.0, "upper grain": 7.0}, "change_in_the_resistance_on_every_other_k_point_percent": 0.9}}, "its_range_across_methods_as_percent_of_their_mean": 1.1, "resistivity_that_one_such_boundary_across_a_line_every_10_nm_would_add_uOhm_cm": {"r²SCAN": 7.33, "PBEsol": 7.34, "LAK": 7.42}, "resistance_over_that_of_a_wall_that_scatters_every_electron_at_random": {"r²SCAN": 1.2, "PBEsol": 1.2, "LAK": 1.2}, "copper_by_the_same_methods": {"of": "the mean of six asymmetric high-angle grain boundaries", "specific_resistance_fOhm_m2": {"r²SCAN": 0.185, "PBEsol": 0.184, "LAK": 0.19}, "this_one's_over_that": {"r²SCAN": 4.0, "PBEsol": 4.0, "LAK": 3.9}}, "another_form_of_this_boundary": {"about": "In r²SCAN, the next form, as the relaxation's mesh ranked them.", "energy_J_m2": 2.23, "specific_resistance_fOhm_m2": 0.749}, "the_boundary": {"about": "In r²SCAN, against the perfect crystal with as many atoms. An atom is disturbed if its dozen or so nearest neighbours lie, as a root mean square, over 0.26 Å from their places on either side.", "repeat's_area_A2": 127.5, "excess_volume_A3_per_A2": 0.31, "disturbed_atoms_per_nm2": 34.5, "thickness_of_their_layer_A": 5.2, "change_in_pairs_within_3.24_A_per_nm2": {"Ru–Ru": -19.6}, "shortest_distances_A": {"Ru–Ru": {"here": 2.33, "in_the_bulk": 2.64}}, "roomiest_hole's_distance_to_its_atoms_A": {"here": 2.21, "in_the_bulk": 1.89}}, "structure": {"repeat_in_the_plane_A": [[11.129, 0.0, 0.0], [-1.9711, 11.4576, 0.0]], "lower_crystal": {"fills_the_heights_below_A": 0.0, "vectors_A": [[-11.129, 0.0, 0.0], [1.9711, -11.4576, 0.0], [-4.9096, -1.1629, 0.2117]], "atoms_A": [["Ru", 6.702, 13.188, -0.141], ["Ru", 5.394, 10.89, -0.071]]}, "atoms_between_A": [["Ru", 3.771, 0.574, 0.068], ["Ru", 0.488, 9.725, 0.136], ["Ru", 8.012, 10.861, 0.289], ["Ru", 6.699, 8.558, 0.353], ["Ru", 3.103, 9.695, 0.501], ["Ru", 1.8, 7.399, 0.566], ["Ru", 9.32, 8.53, 0.708], ["Ru", 8.002, 6.237, 0.782], ["Ru", 4.414, 7.367, 0.918], ["Ru", 3.107, 5.079, 1.003], ["Ru", -0.499, 6.207, 1.132], ["Ru", 9.319, 3.913, 1.196], ["Ru", 5.717, 5.05, 1.357], ["Ru", 4.421, 2.762, 1.404], ["Ru", 0.814, 3.891, 1.552], ["Ru", 10.633, 1.592, 1.62], ["Ru", 7.029, 2.726, 1.761], ["Ru", 5.721, 0.424, 1.836], ["Ru", 2.127, 1.566, 1.961], ["Ru", -1.148, 10.721, 2.031], ["Ru", 8.334, 0.388, 2.184], ["Ru", 5.065, 9.546, 2.263], ["Ru", 1.462, 10.69, 2.38], ["Ru", 0.165, 8.387, 2.461], ["Ru", 7.677, 9.521, 2.603], ["Ru", 6.362, 7.23, 2.7], ["Ru", 2.785, 8.352, 2.834], ["Ru", 1.465, 6.067, 2.904], ["Ru", 8.992, 7.199, 3.027], ["Ru", 7.673, 4.908, 3.114], ["Ru", 4.086, 6.046, 3.284], ["Ru", 2.776, 3.749, 3.311], ["Ru", -0.834, 4.867, 3.44], ["Ru", 8.982, 2.578, 3.523], ["Ru", 5.396, 3.711, 3.685], ["Ru", 4.083, 1.417, 3.732], ["Ru", 0.482, 2.548, 3.877], ["Ru", 10.293, 0.258, 3.932], ["Ru", 6.695, 1.37, 4.111], ["Ru", 3.427, 10.521, 4.154], ["Ru", 1.756, 0.216, 4.27], ["Ru", -1.501, 9.369, 4.353], ["Ru", 6.028, 10.51, 4.52], ["Ru", 4.716, 8.245, 4.666], ["Ru", 1.133, 9.35, 4.715], ["Ru", -0.173, 7.02, 4.798], ["Ru", 7.307, 8.213, 4.964], ["Ru", 6.017, 5.911, 5.051], ["Ru", 1.118, 4.723, 5.226], ["Ru", 2.461, 7.03, 5.242], ["Ru", 8.65, 5.876, 5.361], ["Ru", 7.346, 3.55, 5.442], ["Ru", 3.741, 4.732, 5.617], ["Ru", 2.511, 2.42, 5.63], ["Ru", 9.975, 3.547, 5.776], ["Ru", 8.663, 1.242, 5.835], ["Ru", 3.734, 0.068, 5.903], ["Ru", 5.088, 2.388, 6.034], ["Ru", 0.142, 1.216, 6.169], ["Ru", 7.996, 10.387, 6.218], ["Ru", 6.455, 0.094, 6.385], ["Ru", -0.513, 10.316, 6.588], ["Ru", 9.314, 8.012, 6.626], ["Ru", 3.112, 9.295, 6.63], ["Ru", 0.786, 8.101, 6.899], ["Ru", 5.771, 9.213, 7.006], ["Ru", 4.39, 6.972, 7.048], ["Ru", -0.489, 5.76, 7.235], ["Ru", 7.038, 6.877, 7.302], ["Ru", 5.694, 4.573, 7.316], ["Ru", 0.899, 3.297, 7.479], ["Ru", 2.117, 5.536, 7.499], ["Ru", 8.269, 4.578, 7.557], ["Ru", 2.15, 1.034, 7.767], ["Ru", 6.939, 2.22, 7.949], ["Ru", 9.542, 2.273, 7.994], ["Ru", 4.744, 0.529, 8.093], ["Ru", 3.512, 3.275, 8.148], ["Ru", 6.465, 11.399, 8.318], ["Ru", 8.629, 9.6, 8.492], ["Ru", 2.271, 7.586, 8.88], ["Ru", -0.513, 7.82, 8.93], ["Ru", 11.002, 0.588, 9.023], ["Ru", 4.126, 5.724, 9.237], ["Ru", -0.107, 10.375, 9.34], ["Ru", 6.736, 5.464, 9.422], ["Ru", 2.534, 10.047, 9.449], ["Ru", 4.56, 8.4, 9.598], ["Ru", 0.139, 3.398, 9.751], ["Ru", 7.122, 8.043, 9.794], ["Ru", 8.65, 3.703, 9.811], ["Ru", 2.181, 1.668, 10.103], ["Ru", 9.06, 6.266, 10.185], ["Ru", 0.564, 5.923, 10.206], ["Ru", 4.828, 1.441, 10.235], ["Ru", 4.811, 11.082, 10.299], ["Ru", 7.445, 10.643, 10.56], ["Ru", 2.506, 4.199, 10.577], ["Ru", 5.12, 3.886, 10.688], ["Ru", 9.377, 8.92, 10.918], ["Ru", 0.885, 8.594, 10.952], ["Ru", 7.136, 2.165, 11.066], ["Ru", 9.763, 1.741, 11.092], ["Ru", 2.825, 6.85, 11.294], ["Ru", 5.4, 6.557, 11.365], ["Ru", 0.584, 0.033, 11.481], ["Ru", 1.228, 11.197, 11.516], ["Ru", 7.348, 4.774, 11.814], ["Ru", 10.012, 4.444, 11.832], ["Ru", 3.198, 9.454, 11.874], ["Ru", 5.771, 9.109, 11.893], ["Ru", 0.83, 2.686, 12.148], ["Ru", 3.455, 2.352, 12.264], ["Ru", 7.738, 7.354, 12.307], ["Ru", -0.746, 6.993, 12.388], ["Ru", 5.444, 0.596, 12.579], ["Ru", 8.039, 0.248, 12.597], ["Ru", 1.217, 5.282, 12.738], ["Ru", 3.82, 4.928, 12.79], ["Ru", 8.053, 9.966, 13.019], ["Ru", -0.449, 9.628, 13.072], ["Ru", 5.786, 3.18, 13.179], ["Ru", 8.392, 2.849, 13.273], ["Ru", 1.516, 7.9, 13.403], ["Ru", 4.124, 7.559, 13.477], ["Ru", 10.346, 1.112, 13.596], ["Ru", 1.861, 0.77, 13.689], ["Ru", 6.082, 5.828, 13.845], ["Ru", 8.72, 5.476, 13.93], ["Ru", 1.856, 10.491, 14.009], ["Ru", 4.477, 10.145, 14.09], ["Ru", -0.458, 3.732, 14.27], ["Ru", 2.159, 3.392, 14.328], ["Ru", 6.426, 8.409, 14.435], ["Ru", 9.05, 8.066, 14.512], ["Ru", 4.129, 1.654, 14.689], ["Ru", 6.75, 1.303, 14.739], ["Ru", -0.106, 6.332, 14.869], ["Ru", 2.51, 5.989, 14.944], ["Ru", 6.744, 11.032, 15.094], ["Ru", -1.769, 10.687, 15.163], ["Ru", 4.455, 4.256, 15.302], ["Ru", 7.069, 3.908, 15.368]], "upper_crystal": {"fills_the_heights_above_A": 15.447, "vectors_A": [[11.129, 0.0, 0.0], [-1.9711, 11.4576, 0.0], [-4.2588, 4.6882, 0.2116]], "atoms_A": [["Ru", 7.076, 3.909, 15.376], ["Ru", 5.773, 3.205, 13.189]]}}, "run_times": ["r²SCAN relaxation of the bulk, in our DFT code (2 atoms): 11 s on 16 vCPUs (AMD EPYC).", "r²SCAN relaxation of the two strained crystals, in our DFT code (2 atoms): 25 s on one H100.", "search for the boundary's low forms, on the learned potentials NEP89, PET-MAD-XS and PET-MAD, 3 runs: 2,404 to 2,446 s each on 32 vCPUs (Intel Xeon).", "r²SCAN relaxation of a form of the boundary, in our DFT code, 5 runs (284 to 288 atoms): 286 to 528 s each on 32 vCPUs (AMD EPYC, AMD EPYC 9755, Intel Xeon).", "r²SCAN single points of the grains' perfect crystals, in our DFT code (2 atoms): 10 s on 16 vCPUs (Intel Xeon).", "r²SCAN single point of the bicrystal, in our DFT code, 2 runs (284 to 286 atoms): 93 to 95 s each on one H100.", "r²SCAN single points of the grains' perfect crystals, in our DFT code (2 atoms): 13 s on one H100.", "PBEsol relaxation of the bulk, in our DFT code (2 atoms): 8 s on 16 vCPUs (AMD EPYC).", "PBEsol single point of the bicrystal, in our DFT code (286 atoms): 57 s on one H100.", "PBEsol single points of the grains' perfect crystals, in our DFT code (2 atoms): 11 s on one H100.", "RPBE relaxation of the bulk, in our DFT code (2 atoms): 9 s on 16 vCPUs (AMD EPYC).", "RPBE single point of the bicrystal, in our DFT code (286 atoms): 63 s on one H100.", "RPBE single points of the grains' perfect crystals, in our DFT code (2 atoms): 11 s on one H100.", "r²SCAN transmission in our DFT code, 2 runs (426 to 427 atoms): 406 to 408 s each on one H100.", "PBEsol transmission in our DFT code (427 atoms): 385 s on one H100.", "LAK transmission in our DFT code (427 atoms): 1,008 s on one H100."]}